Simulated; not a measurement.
{"formula": "Ga2O3", "space_group": "C2/m", "property": "point defect", "of": {"defect": "Sb on Ga's site", "site": ["Ga", "4i", 0.3413, 0, 0.1855]}, "method": {"name": "HSE06 supercell at one k-point, with the atoms relaxed from where r²SCAN left them after a search in PBEsol, and corrected for its size, with r²SCAN's changes of energy in a larger supercell of 160 atoms", "program": "VASP 6.6.1, with our DFT code for the band gap and the permittivities, and pydefect 0.10.1 for the correction", "known_error": "This sort of defect wasn't checked systematically, but donors' levels deeper than 0.1 eV were 0.3 eV from measured ones on average, and anion vacancies' 0.5 eV; those tests had no larger supercell and no relaxation in the hybrid. This method failed a later check on impurities of many sorts, though it would have passed without the cases in Ge. It missed 11 of 52 measured levels, and we allowed at most a fifth. With each missed one put at a band edge, it was off by 17% of the gap on average, and a guess of mid-gap by 24%. That leaves out 54 more, which it hadn't settled or hadn't been run for. Of the 33 in hosts other than Ge it missed 2, and was off by 9%, against that guess's 24%."}, "notes": ["Only the nearest neighbours are listed, so longer bonds may be left out. An element's sites are numbered in the order in which the structure lists them.", "The remaining notes are on the crystal's structure and ground state.", "The gap in r²SCAN is typically 20 to 30% too narrow, by our tests."], "caution": "Some of these results are doubtful; see the notes after them.", "structure": {"cell": {"a": 12.255, "b": 3.039, "c": 5.808, "beta": 103.81}, "sites": [["Ga", "4i", 0.0905, 0, 0.2948], ["Ga", "4i", 0.3413, 0, 0.1855], ["O", "4i", 0.1642, 0, 0.6092], ["O", "4i", 0.1733, 0, 0.0635], ["O", "4i", 0.4963, 0, 0.7562]], "relaxed_in": "r²SCAN", "starting_structure": "a measured one from the Crystallography Open Database"}, "values": {"host_band_gap_eV": 4.21, "stable_charges": null, "transition_levels": [{"charges": "+2/0", "above_valence_band_eV": null, "below_conduction_band_eV": null}]}, "ground_state": {"method": "r²SCAN", "program": "our DFT code", "energy_above_hull_meV_per_atom": 0, "magnetic_order": "none"}, "notes_on_the_results": {"notes": ["Charges from +2 to 0 were calculated, in a supercell of 80 atoms whose images lie 9.5 Å apart. There, at one mean-value k-point, away from Γ, VASP relaxed 30 defect structures with PBEsol, and then, with r²SCAN, the best at each charge that the defect held. A relaxation stops, often at its first step in the second functional, once it is predicted to gain under 4 meV more in the first or 8 meV in the second, and that gain is counted. One that runs out of steps may have up to 50 meV left. The size correction (after Kumagai and Oba) uses a static permittivity of 10.0 to 12.4 by axis. Each of two sites of Ga had its own search through the charges. The numbers here are for the site Ga2, on which the defect costs least in PBEsol at a charge of +2.", "VASP then relaxed the perfect cell and four of the defect's structures in HSE06, on the same lattice. The perfect cell's atoms moved by up to 0.01 Å, which gained 0.03 eV, and the defect's structures were given the same moves beforehand. The valence-band top is the perfect cell's highest level, moved by r²SCAN's step from its k-point to the true top. The gap of 4.21 eV is HSE06's by our DFT code on r²SCAN's structure, plus the 0.03 eV by which relaxing widened it at the cell's k-point.", "With r²SCAN, VASP also relaxed the states that are stable or nearly so in a larger supercell, of 160 atoms whose images lie 12.2 Å apart, and corrected them likewise. That changed their energies by 0.00 eV at +2, +0.01 eV at +1 and −0.02 eV at 0. HSE06 wasn't run in that cell, and its energies at those charges are given the same changes.", "As the Fermi level rises through the gap, the defect's charge seems to go from +2 to 0. (+2/0) isn't settled: at a charge of +1, the study in r²SCAN, with self-interaction taken out, traps its electron, and the hybrid binds it less than that study does, and by under 0.6 eV if at all, starting from a structure from that study. Whatever that state's energy, the charges +2 and 0 cross 3.56 eV above the valence-band top and 0.65 eV below the conduction-band bottom. The charge of 0 may not be stable at all, since the state at a charge of +1 may lie lower. No negative state was found to be stable in the gap.", "Counting from the valence-band top, the study from r²SCAN's energies, in HSE06's gap of 4.18 eV on r²SCAN's structure, has (+2/+1) at 3.15 eV; (+1/0) unsettled at 3.83 eV. That study's energy at a charge of +1 isn't plain r²SCAN's, whose self-interaction tends to spread a carrier. The trapped electron's energy is taken from its orbital, as calculated in the same structure without that carrier. Not all of that study's levels are settled.", "At a charge of +2, it has 6 O at 1.95 to 2.01 Å, where Ga had 6 O at 1.94 to 2.08 Å. At a charge of 0, it has 6 O at 2.16 to 2.28 Å, where Ga had 6 O at 1.94 to 2.08 Å.", "The defect's own relaxation in HSE06 gained 0.03 eV at +2 and 0.02 eV at 0. With self-interaction taken out, the study in r²SCAN traps an electron 1.03 eV from the conduction-band bottom, at a charge of +1. Methods can differ by half an eV or more on such a carrier, even on one structure.", "No run was made at a negative charge, since the search stops where PBEsol shows no level of the defect's own for more electrons, so such a state isn't ruled out.", "The levels on the other site are only for information, and are from r²SCAN's energies in the first supercell, counted from HSE06's valence-band top. On Ga1 it costs 1.38 eV more in mid-gap, and has (+2/+1) at 2.78 eV; (+1/0) at 3.12 eV.", "These further numbers aren't settled. A state at a charge of +1 isn't counted, since a carrier is bound less than in r²SCAN with its self-interaction taken out. If it is counted, then by HSE06's own states, at +2, +1 and 0, the metastable (+2/+1) lies 0.48 eV below the conduction-band bottom.", "HSE06 often makes so wide a gap too narrow, by a few tenths of an eV or, in the widest, by over 2 eV, so levels may lie further from one edge or both than is given, and one just inside the true gap may be missed.", "No functional gave this defect settled charges or levels, so there are none to compare. The defect wasn't calculated in DD-RSH-CAM.", "Across a series of dopants on Ga's site in this crystal, r²SCAN and HSE06 agree on the trend of the levels that both give as values. Among 8 dopants, 25 pairs of those levels have the same charges and lie at least 5% of the gap apart in some functional, and both put 25 of these pairs in the same order. That leaves out any level that one of them doesn't settle, on which they may agree less. On whether a dopant can turn positive, negative, both or neither anywhere in the gap, they agree for 9 of the 10 whose stable charges both give. DD-RSH-CAM has too few of those levels to be compared."]}, "run_times": {"this_property": ["Our DFT code, r²SCAN single point (10 atoms, 96 k-points): 14 s on 4 vCPUs (Intel Xeon).", "Our DFT code, HSE06 single point with band energies (10 atoms, 72 k-points, bands at 5 k-points): 32 s on 16 vCPUs (Intel Xeon).", "Our DFT code, r²SCAN single point with band energies (10 atoms, 200 k-points, bands at 4 k-points): 5 s on 4 vCPUs (Intel Xeon).", "Our DFT code, r²SCAN DFPT Γ-point phonons, permittivity and Born charges with their ground state (10 atoms, 96 k-points, further k-points of its own for the field's response): 20 s on 16 vCPUs (Intel Xeon).", "pydefect, finite-size charge corrections, 27 runs: 1 to 3 s each on 4 vCPUs (AMD EPYC), summing to 66 s.", "Its runs, timed or not, include those on the perfect crystal, and the semilocal search for the defect's structures."]}}